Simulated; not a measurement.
{"formula": "Sr5Ge2P6", "space_group": "Pbam", "property": "plasma frequency and Fermi velocity", "method": {"name": "r²SCAN+rVV10", "program": "The DFT code and BoltzTraP2 26.3.1", "known_error": "In our tests on 28 metals, its plasma frequencies missed the measured ones by 13% in the median and were mostly too high, most of all in the magnets Fe and FeSn, at 1.7 and 2.6 times the measured."}, "notes": ["BoltzTraP2 interpolated the bands from 430 irreducible k-points. The sums over the Fermi surface are at 300 K, without spin–orbit coupling. The plasma frequency is Drude's, unscreened. All electrons are taken to have one mean free path λ, which isn't calculated. Correlations that make electrons heavier are left out."], "caution": "Some of these results are doubtful; see the notes after them.", "structure": {"cell": {"a": 11.529, "b": 14.184, "c": 4.021}, "sites": [["Sr", "2a", 0, 0, 0], ["Sr", "4g", 0.0727, 0.2474, 0], ["Sr", "4g", 0.1613, 0.5028, 0], ["Ge", "4h", 0.1763, 0.7118, 0.5], ["P", "4g", 0.1801, 0.8176, 0], ["P", "4h", 0.016, 0.6134, 0.5], ["P", "4h", 0.1649, 0.1011, 0.5]], "relaxed_in": "r²SCAN+rVV10", "starting_structure": "a calculated one from the Alexandria database"}, "values": {"plasma_frequency_eV": 0.38, "rms_fermi_velocity_1e5_m_per_s": 2.68, "resistivity_times_mean_free_path_1e-16_ohm_m2": null, "lowest_plasma_frequency_eV": 0.17, "highest_plasma_frequency_eV": 0.53, "resistivity_times_mean_free_path_along_best_axis_1e-16_ohm_m2": 552, "resistivity_times_mean_free_path_along_worst_axis_1e-16_ohm_m2": null}, "ground_state": {"method": "r²SCAN+rVV10", "program": "dft", "energy_above_hull_meV_per_atom": 67, "magnetic_order": "none"}, "notes_on_the_results": {"notes": ["The plasma frequency is 0.53 eV along c, 0.35 along b and 0.17 along a, with a root mean square of 0.38. On their own k-mesh, these sums have 0.020 states per eV and atom at the Fermi level.", "The resistivity times λ is 552 × 10⁻¹⁶ Ω m² along c, 1400 along b and 4600 along a, with a harmonic mean of 1100. A product of over 999 isn't given as a value, since it is only rough, and the k-mesh's noise can make it far too low.", "A plasma frequency under 0.2 eV may be mostly the k-mesh's noise.", "In this method it has few carriers, whose number rests on a slight overlap of the bands, so these figures are only rough.", "The remaining notes are on the crystal's structure and ground state.", "Another structure of this formula, one built by analogy with a form of Sr₅Sn₂P₆, in space group Pbam too but with its atoms arranged differently, lies 19 meV per atom below the crystal.", "The ground state's bands, in r²SCAN+rVV10, touch or overlap only slightly, and that functional can close a real gap."]}, "run_times": {"this_property": ["r²SCAN+rVV10 single point with band energies, 7 runs (26 atoms, 84 k-points): from 23 s (bands at 34 k-points) to 2.9 min (bands at 320 k-points) on 16 vCPUs, summing to 7.4 min.", "BoltzTraP2, band interpolation and Boltzmann transport, 4 runs (26 atoms, 8 bands): from 2 s (34 irreducible k-points) to 3 s (430 irreducible k-points) on 4 vCPUs (Intel Xeon), summing to 9 s.", "Together these used 2.0 vCPU-hours."]}}